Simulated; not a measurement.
{"formula": "Ce(AsO4)Cl", "space_group": "C2/m", "property": "electric field gradients and quadrupole couplings", "method": {"name": "r²SCAN", "program": "dft", "known_error": "In our tests on 74 crystals, 83 quadrupole couplings of various elements lay typically 10% from the measured ones, and within 25% four times in five, though small ones can be far off."}, "notes": ["The gradients are for atoms at rest. Vzz is the tensor's principal value of largest size. A coupling is the size of eQVzz/h, for the isotope's tabulated quadrupole moment Q (Stone, IAEA, INDC(NDS)-0833, 2021). A site's number counts its element's sites in the structure's order.", "Spin–orbit coupling is left out, which can move the gradients at and beside Ce. In our tests it moved some heavy elements' by next to nothing, and Bi's in Bi₂Se₃ by over half.", "The remaining notes are on the crystal's structure and ground state.", "The gap in r²SCAN is typically 20 to 30% too narrow, by our tests."], "caution": "Some of these results are doubtful; see the notes after them.", "values": {"sites": {"Ce": {"Vzz_1e21_V_per_m2": 2.62, "asymmetry": 1.0}, "As": {"Vzz_1e21_V_per_m2": 5.17, "asymmetry": 0.43, "isotope": "75As", "quadrupole_coupling_size_MHz": 38.9, "highest_NQR_line_MHz": 20.0}, "O1": {"Vzz_1e21_V_per_m2": 13.2, "asymmetry": 0.18, "isotope": "17O", "quadrupole_coupling_size_MHz": 8.18, "highest_NQR_line_MHz": 2.44}, "O2": {"Vzz_1e21_V_per_m2": 13.7, "asymmetry": 0.1, "isotope": "17O", "quadrupole_coupling_size_MHz": 8.5, "highest_NQR_line_MHz": 2.54}, "O3": {"Vzz_1e21_V_per_m2": 12.0, "asymmetry": 0.34, "isotope": "17O", "quadrupole_coupling_size_MHz": 7.42, "highest_NQR_line_MHz": 2.18}, "Cl": {"Vzz_1e21_V_per_m2": -4.96, "asymmetry": 0.88, "Vzz_axis": "along b", "isotope": "35Cl", "quadrupole_coupling_size_MHz": 9.81, "highest_NQR_line_MHz": 5.5}}}, "structure": {"cell": {"a": 10.049, "b": 7.061, "c": 6.727, "beta": 105.72}, "sites": [["Ce", "4i", 0.2353, 0, 0.1406], ["As", "4i", 0.3635, 0, 0.7305], ["O", "4i", 0.2808, 0, 0.4797], ["O", "4i", 0.4656, 0, 0.2295], ["O", "8j", 0.1906, 0.3172, 0.1449], ["Cl", "4i", 0.0198, 0, 0.77]], "relaxed_in": "r²SCAN", "starting_structure": "a calculated one from the Alexandria database"}, "ground_state": {"method": "r²SCAN", "program": "dft", "energy_above_hull_meV_per_atom": 0, "magnetic_order": "none"}, "notes_on_the_results": {"notes": ["By Löwdin's projections, Cl's p orbital along the axis of Vzz holds 1.87 electrons, and the two across it 1.75 each on average. These counts move charge from anions to cations, so they compare only between sites with like neighbours, and to about 0.03 electron. In our tests an imbalance of under 0.2 electron followed the gradient poorly.", "Where the asymmetry is near 1, Vzz's sign and axis say little."]}, "run_times": {"this_property": ["r²SCAN single point with electric field gradients (14 atoms, 180 k-points): 1.8 min on 4 vCPUs (Intel Xeon).", "r²SCAN single point (14 atoms, 180 k-points): 1.8 min on 4 vCPUs (Intel Xeon).", "Together these used 14 vCPU-minutes."]}}